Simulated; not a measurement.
{"material": "amorphous SiO₂/largely crystalline HfO₂ with an oxide layer of Nb, at 3.6×10¹⁴ cations/cm²", "family": "thinner and thicker dipole layers between amorphous silica and largely crystalline hafnia", "design": {"dopant": "Nb", "codopant": null, "share": 50, "cations": 4}, "added_cations_1e14_per_cm2": {"Nb": 3.63}, "method": "Learned potentials made this structure. NEP89 quenched the two films, and PET-MAD relaxed them, and then, with every mass set to 25 u, melted the middle of the stack at 5000 K, held it at 3200 K for 4.5 ps, cooled it to 1400 K in 9 ps and then to 100 K, and relaxed it. r²SCAN at 500 eV (PAW, Γ point, dipole correction) then relaxed it for up to 12 steps, towards 0.12 eV/Å. Atoms tagged 0 stayed where the potentials put them, and those tagged 2 moved as one body. The undoped stacks' and crystalline oxides' values were calculated beforehand in the DFT code, with the same PAW files. A threshold shift is the vacuum step of a blank, which is the same stack with a layer of HfO₂, less this stack's. The blank's layer has as many cations as this one. What HSE06 adds to the blank is taken from a blank with eight. No cell was tested for whether bonds still join the silica to the hafnia.", "check_against_measurements": "At this dose the method failed its check. With La, Al and Y, mean shifts from the blank were 0.165 V off, where predicting no shift gives 0.166, though the three came out in the measured order. From the stack with no layer, which wasn't the check's zero, they were 0.05 V off. The measured values were interpolated or scaled from other doses, and the other elements and quantities are unchecked at this one. No measured shift was compared for Nb.", "limits": "There is no silicon channel, gate metal or fixed charge, and the layer was put at the interface by hand. The potentials have no explicit long-range electrostatics. PET-MAD's energies favour large dipoles more than r²SCAN's do, so it probably exaggerates differences between layers. The slab's free faces can set its gap. The melt's height is fixed by an assumed volume for each oxide, which the added thickness mostly repeats.", "note": "This is one small glass. Its step scatters from glass to glass by 0.6 to 1.2 V, depending on the layer, so only the mean of many is a prediction. A state's shares are as the DFT code divides it among the atoms, and another division would give other shares.", "zero_of_the_shifts": "The blank only adds HfO₂ to HfO₂, which should shift nothing, yet its vacuum step lies 0.21 ± 0.05 V from that of the stack with no layer, for an unknown cause. So the zero of these shifts is unsure by about that much, and those from the blank were mostly more negative than the measured ones.", "threshold_shift_of_all_cells_V": {"mean": -0.245, "standard_error": 0.067, "cells": 128, "mean_from_the_stack_with_no_layer": -0.032}, "r2SCAN": {"vacuum_step_hafnia_less_silica_eV": -0.828, "slab_gap_eV": 2.958, "highest_filled_state_shares": {"Si": 0.0, "O": 0.96, "Hf": 0.04, "Nb": 0.0}, "lowest_empty_state_shares": {"Si": 0.02, "O": 0.31, "Hf": 0.03, "Nb": 0.64}, "threshold_shift_V": -1.58, "largest_force_left_eV_per_angstrom": 0.076, "dopants": {"Nb": {"effective_coordination_number": 4.58, "oxygen_bond_angstrom": 1.907, "share_of_its_oxygens_on_Si": 0.33, "share_of_its_oxygens_on_Hf": 0.67}}, "Si_O_Si_bridges": 42, "oxygens_on_one_Si": 12, "O_O_bonds": 0}, "structure_from_the_learned_potentials": {"cell_angstrom": [10.5, 10.5, 28.0], "elements": "Si O O O O O Si O O O O O Si Si O Si O O O Si O O O Si O Si Si Si O O Si Si O Si Si Si O O O Si Si O Si O O Si O O O O O Si O Si O O O O Si O Si O Si O O O O O O O O O O O O O O O Hf Hf O O O O O Hf Hf Hf Hf O O O O O O O Hf O Hf Hf O Hf O Hf Hf O O O O O Hf O O O O O O Hf O O O Hf O O Hf Hf O Hf O O Hf O Hf Hf O Hf O O O O O O Hf Hf O O O O Nb O O O O Nb O Nb Nb O", "tags": "11011111001111111000010010000111011000100000100000101010101000101110011111122212122121211121221121222221222111211212211212111112221221221112221111111111111111", "positions_angstrom": [[9.421, 2.465, 11.473], [1.838, 5.255, 12.849], [5.498, 1.942, 7.705], [6.268, 10.414, 11.522], [9.346, 4.044, 11.13], [3.377, 7.545, 10.262], [2.38, 6.64, 9.348], [7.699, 3.137, 16.721], [8.62, 5.064, 6.606], [3.021, 6.167, 7.912], [2.496, 0.783, 12.039], [7.266, 5.402, 11.84], [6.522, 8.976, 10.851], [6.864, 5.283, 13.431], [4.173, 5.526, 11.639], [0.708, 1.681, 15.605], [8.13, 8.816, 11.073], [2.45, 4.68, 5.703], [6.457, 4.384, 7.934], [3.416, 8.642, 6.167], [3.221, 0.674, 7.345], [8.194, 5.738, 9.264], [1.993, 8.897, 6.962], [6.089, 3.212, 6.883], [0.621, 5.798, 15.438], [8.752, 9.887, 7.228], [2.376, 6.126, 6.397], [6.188, 8.374, 7.717], [5.011, 3.895, 5.88], [3.816, 1.523, 9.815], [2.695, 4.816, 11.557], [3.596, 1.813, 11.403], [9.232, 0.253, 5.928], [8.57, 5.453, 10.846], [6.511, 1.247, 12.426], [0.744, 7.982, 7.489], [3.233, 3.182, 7.698], [9.786, 8.64, 7.4], [1.06, 7.541, 9.023], [7.53, 5.58, 7.722], [8.826, 3.444, 6.507], [0.48, 1.343, 7.546], [0.002, 1.269, 5.986], [3.533, 9.895, 5.136], [1.976, 5.316, 10.192], [3.462, 3.5, 6.099], [7.404, 2.807, 6.035], [4.726, 8.61, 7.1], [8.807, 0.345, 8.547], [3.287, 2.171, 5.192], [5.858, 6.462, 13.859], [3.953, 1.818, 8.247], [0.056, 2.017, 12.549], [2.821, 0.724, 5.739], [2.881, 3.24, 11.588], [9.991, 2.781, 5.579], [5.054, 1.955, 12.125], [9.069, 2.975, 8.049], [4.167, 7.168, 11.655], [6.768, 6.92, 7.299], [9.789, 1.638, 8.606], [0.836, 6.633, 6.559], [1.039, 0.729, 12.809], [7.237, 9.408, 7.054], [5.587, 7.913, 11.628], [10.101, 1.796, 10.152], [6.069, 3.929, 13.87], [3.229, 7.18, 5.485], [1.272, 0.677, 5.225], [9.576, 6.645, 11.39], [3.946, 1.726, 14.686], [6.176, 8.741, 9.292], [8.961, 1.88, 19.184], [8.747, 0.059, 16.999], [8.885, 8.917, 19.113], [10.116, 5.4, 22.815], [2.058, 5.406, 22.854], [7.626, 3.658, 21.046], [2.562, 8.288, 17.645], [0.91, 0.15, 22.434], [3.729, 10.217, 16.976], [10.153, 3.649, 20.857], [2.06, 8.899, 22.854], [3.493, 5.529, 14.999], [4.86, 5.412, 22.796], [7.552, 8.935, 17.369], [3.491, 8.904, 21.319], [10.103, 0.241, 18.547], [8.128, 3.681, 18.542], [3.596, 8.925, 19.218], [4.862, 1.911, 22.797], [1.333, 6.488, 17.914], [10.152, 7.152, 20.858], [4.901, 7.156, 20.837], [0.812, 9.008, 18.39], [4.278, 7.106, 17.25], [8.744, 5.407, 21.342], [9.657, 1.86, 15.144], [8.743, 1.907, 21.341], [0.911, 7.152, 22.436], [7.629, 7.159, 21.046], [6.151, 0.16, 22.429], [4.86, 8.909, 22.793], [10.103, 7.188, 18.727], [0.912, 3.651, 22.436], [2.372, 0.152, 21.036], [4.9, 3.655, 20.841], [1.495, 3.126, 15.603], [6.162, 8.845, 18.75], [3.921, 5.466, 19.29], [6.153, 3.658, 22.429], [4.896, 3.515, 16.641], [4.768, 9.254, 14.449], [7.3, 5.409, 22.859], [3.645, 1.749, 19.198], [2.375, 3.655, 21.039], [10.116, 8.908, 22.813], [4.814, 7.36, 15.246], [6.107, 2.026, 18.767], [2.062, 1.901, 22.854], [6.562, 7.749, 16.161], [6.153, 7.159, 22.426], [6.356, 4.954, 18.627], [10.116, 3.999, 17.669], [5.392, 6.736, 18.858], [4.37, 3.691, 14.86], [0.22, 9.888, 12.272], [3.492, 1.904, 21.322], [7.303, 1.911, 22.864], [7.625, 0.161, 21.047], [4.591, 3.554, 18.639], [7.3, 8.91, 22.86], [3.491, 5.406, 21.321], [5.014, 0.321, 18.765], [2.372, 7.154, 21.034], [8.743, 8.91, 21.34], [8.889, 5.58, 19.204], [7.91, 1.953, 11.895], [2.58, 7.932, 15.546], [4.899, 0.157, 20.84], [10.12, 1.901, 22.81], [10.151, 0.148, 20.855], [9.365, 6.816, 15.015], [7.876, 1.499, 15.764], [6.669, 1.04, 14.065], [3.297, 7.537, 12.995], [6.278, 0.21, 16.644], [1.318, 0.696, 14.417], [4.722, 0.238, 15.461], [8.53, 8.296, 13.779], [8.245, 5.42, 14.306], [2.548, 3.856, 17.99], [9.118, 7.484, 16.907], [1.202, 4.507, 17.017], [0.74, 1.046, 17.112], [9.535, 8.367, 12.253], [1.984, 6.65, 14.195], [0.34, 7.506, 13.654]]}, "structure_after_r2SCAN": {"cell_angstrom": [10.5, 10.5, 28.0], "elements": "Si O O O O O Si O O O O O Si Si O Si O O O Si O O O Si O Si Si Si O O Si Si O Si Si Si O O O Si Si O Si O O Si O O O O O Si O Si O O O O Si O Si O Si O O O O O O O O O O O O O O O Hf Hf O O O O O Hf Hf Hf Hf O O O O O O O Hf O Hf Hf O Hf O Hf Hf O O O O O Hf O O O O O O Hf O O O Hf O O Hf Hf O Hf O O Hf O Hf Hf O Hf O O O O O O Hf Hf O O O O Nb O O O O Nb O Nb Nb O", "tags": "11011111001111111000010010000111011000100000100000101010101000101110011111122212122121211121221121222221222111211212211212111112221221221112221111111111111111", "positions_angstrom": [[9.537, 2.473, 11.428], [1.946, 5.29, 12.752], [5.498, 1.942, 7.705], [6.412, 10.342, 11.531], [9.43, 4.033, 11.05], [3.418, 7.528, 10.24], [2.395, 6.638, 9.341], [7.894, 3.303, 16.508], [8.62, 5.064, 6.606], [3.021, 6.167, 7.912], [2.603, 0.747, 11.972], [7.316, 5.336, 11.742], [6.626, 8.934, 10.796], [6.927, 5.19, 13.327], [4.274, 5.479, 11.509], [0.876, 1.799, 15.431], [8.236, 8.751, 10.878], [2.45, 4.68, 5.703], [6.457, 4.384, 7.934], [3.416, 8.642, 6.167], [3.221, 0.674, 7.345], [8.235, 5.74, 9.224], [1.993, 8.897, 6.962], [6.089, 3.212, 6.883], [0.659, 5.855, 15.258], [8.752, 9.887, 7.228], [2.376, 6.126, 6.397], [6.188, 8.374, 7.717], [5.011, 3.895, 5.88], [3.833, 1.497, 9.788], [2.784, 4.79, 11.48], [3.69, 1.792, 11.37], [9.232, 0.253, 5.928], [8.636, 5.43, 10.785], [6.632, 1.235, 12.326], [0.744, 7.982, 7.489], [3.233, 3.182, 7.698], [9.786, 8.64, 7.4], [1.072, 7.542, 9.027], [7.53, 5.58, 7.722], [8.826, 3.444, 6.507], [0.48, 1.343, 7.546], [0.002, 1.269, 5.986], [3.533, 9.895, 5.136], [2.023, 5.275, 10.135], [3.462, 3.5, 6.099], [7.404, 2.807, 6.035], [4.726, 8.61, 7.1], [8.807, 0.345, 8.547], [3.287, 2.171, 5.192], [5.868, 6.319, 13.763], [3.953, 1.818, 8.247], [0.202, 2.062, 12.474], [2.821, 0.724, 5.739], [2.99, 3.22, 11.6], [9.991, 2.781, 5.579], [5.198, 1.928, 11.956], [9.069, 2.975, 8.049], [4.288, 7.117, 11.575], [6.768, 6.92, 7.299], [9.789, 1.638, 8.606], [0.836, 6.633, 6.559], [1.138, 0.733, 12.713], [7.237, 9.408, 7.054], [5.729, 7.82, 11.548], [10.193, 1.774, 10.121], [6.142, 3.826, 13.725], [3.229, 7.18, 5.485], [1.272, 0.677, 5.225], [9.651, 6.598, 11.33], [4.03, 1.756, 14.398], [6.147, 8.775, 9.269], [9.174, 2.001, 18.931], [8.934, 0.177, 16.759], [9.087, 9.043, 18.855], [10.35, 5.527, 22.547], [2.293, 5.533, 22.587], [7.861, 3.785, 20.779], [2.766, 8.464, 17.402], [1.145, 0.278, 22.167], [3.915, 10.306, 16.714], [10.387, 3.777, 20.59], [2.294, 9.027, 22.587], [3.463, 5.543, 14.997], [5.094, 5.539, 22.528], [7.739, 9.052, 17.098], [3.725, 9.032, 21.052], [10.282, 0.356, 18.323], [8.349, 3.814, 18.323], [3.821, 9.056, 18.961], [5.096, 2.038, 22.53], [1.527, 6.597, 17.668], [10.387, 7.279, 20.591], [5.136, 7.284, 20.57], [1.009, 9.121, 18.132], [4.471, 7.256, 16.996], [8.978, 5.535, 21.075], [9.821, 2.022, 14.994], [8.977, 2.035, 21.074], [1.145, 7.28, 22.169], [7.863, 7.287, 20.779], [6.386, 0.287, 22.162], [5.095, 9.036, 22.526], [10.31, 7.318, 18.468], [1.146, 3.779, 22.169], [2.607, 0.279, 20.769], [5.135, 3.782, 20.574], [1.736, 3.206, 15.363], [6.379, 8.916, 18.487], [4.14, 5.589, 19.02], [6.387, 3.786, 22.162], [5.048, 3.408, 16.389], [4.907, 9.369, 14.2], [7.535, 5.537, 22.591], [3.877, 1.861, 18.92], [2.609, 3.782, 20.772], [10.35, 9.035, 22.546], [4.934, 7.484, 15.009], [6.349, 2.16, 18.553], [2.296, 2.028, 22.586], [6.733, 7.923, 15.825], [6.387, 7.287, 22.159], [6.563, 5.084, 18.32], [10.359, 4.089, 17.451], [5.598, 6.853, 18.596], [4.383, 3.722, 14.686], [0.284, 9.938, 12.149], [3.726, 2.031, 21.055], [7.537, 2.038, 22.597], [7.859, 0.288, 20.78], [4.824, 3.663, 18.393], [7.534, 9.038, 22.592], [3.725, 5.534, 21.054], [5.247, 0.454, 18.498], [2.606, 7.282, 20.767], [8.977, 9.038, 21.073], [9.105, 5.705, 18.942], [8.033, 1.932, 11.825], [2.706, 8.04, 15.331], [5.134, 0.285, 20.573], [10.354, 2.029, 22.543], [10.385, 0.275, 20.588], [9.413, 6.846, 14.81], [8.039, 1.644, 15.607], [6.769, 1.061, 13.964], [3.495, 7.502, 12.944], [6.442, 0.346, 16.482], [1.411, 0.702, 14.313], [4.918, 0.353, 15.204], [8.59, 8.323, 13.568], [8.309, 5.397, 14.175], [2.784, 3.969, 17.759], [9.266, 7.584, 16.67], [1.434, 4.623, 16.804], [0.933, 1.194, 16.939], [9.648, 8.372, 12.088], [2.063, 6.679, 14.102], [0.433, 7.558, 13.489]]}, "run_times": ["melt and quench of 2 cells with the learned potential PET-MAD, 64 runs (158 atoms): 1,985 to 5,702 s each on 4 vCPUs (AMD EPYC, Intel Xeon).", "r²SCAN relaxation, 128 runs (158 atoms): 85 to 743 s each on 16 vCPUs (AMD EPYC, Intel Xeon).", "HSE06 single point, 4 runs (158 atoms): 402 to 542 s each on 16 vCPUs (AMD EPYC)."]}